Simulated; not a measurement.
{"formula": "Zn(H2PO2)2·H2O", "space_group": "P2_1/c", "property": "Bader charges", "method": {"name": "r²SCAN, with Bader's analysis of the density", "program": "our DFT code", "known_error": "In our tests on over 100 crystals, our DFT code's and VASP's mean charges of an element differed by 0.01 e in the median, and by about 0.3 e at most, in perchlorates, where our DFT code's match a calculation with all the electrons."}, "notes": ["Sites are numbered by element in the order of the structure's list, and are given only where an element's atoms differ by 0.05 e or more.", "A Bader charge is not an oxidation state: in a salt it's usually smaller, and in an alloy it also counts how the atoms share the space.", "Our own script averages the atoms' charges, and gives any maximum of the density on a bond between two like atoms of a non-metal or metalloid to those atoms.", "The remaining notes are on the crystal's structure and ground state.", "The gap in r²SCAN is typically 20 to 30% too narrow, by our tests."], "structure": {"cell": {"a": 7.625, "b": 7.512, "c": 10.399, "beta": 105.15}, "sites": [["Zn", "4e", 0.1957, 0.0406, 0.1031], ["H", "4e", 0.1268, 0.6054, 0.1691], ["H", "4e", 0.1718, 0.0848, 0.4159], ["H", "4e", 0.1766, 0.6988, 0.4205], ["H", "4e", 0.3862, 0.6611, 0.4575], ["H", "4e", 0.4077, 0.1439, 0.8067], ["H", "4e", 0.3726, -0.0146, 0.6213], ["P", "4e", 0.0366, 0.1967, 0.34], ["P", "4e", 0.4704, 0.1306, 0.6911], ["O", "4e", 0.0348, 0.1332, 0.9196], ["O", "4e", 0.0626, 0.2197, 0.2011], ["O", "4e", 0.2798, 0.6635, 0.4933], ["O", "4e", 0.329, 0.5887, 0.7734], ["O", "4e", 0.417, 0.2016, 0.1075]], "relaxed_in": "r²SCAN", "starting_structure": "a measured one from the Crystallography Open Database"}, "values": {"mean_charges_e": {"Zn": 1.47, "H": -0.17, "P": 3.43, "O": -1.46}, "charges_of_unlike_sites_e": {"H1": -0.57, "H2": -0.56, "H3": 0.63, "H4": 0.63, "H5": -0.57, "H6": -0.57, "O1": -1.51, "O2": -1.52, "O3": -1.24, "O4": -1.52, "O5": -1.52}, "mean_basin_volumes_Å3": {"Zn": 8.7, "H": 7.4, "P": 4.8, "O": 16.2}}, "ground_state": {"method": "r²SCAN", "program": "our DFT code", "energy_above_hull_meV_per_atom": 39, "magnetic_order": "none"}, "run_times": {"this_property": ["Our DFT code, r²SCAN single point with Bader charges (56 atoms, 72 k-points): 33 s on 16 vCPUs (AMD EPYC)."]}}